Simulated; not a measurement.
{"formula": "CsHfCl5", "space_group": "Immm", "property": "spin–orbit splittings at the band edges", "method": {"name": "r²SCAN with spin–orbit coupling", "program": "dft", "known_error": "In our tests on 11 semiconductors with no atom heavier than tellurium, r²SCAN's split-off energies were typically 5% under the measured ones (in Carrier and Wei, arXiv:cond-mat/0403409), while its gaps are usually too narrow, and its spin splittings have had only one test against measurement (Sakano et al., arXiv:1205.3005)."}, "notes": ["The bands, and so the gap, were made self-consistent with spin–orbit coupling, with no atom moved.", "The crystal has an inversion, which with time reversal keeps every level twofold, so no band's spins are split.", "Coordinates of k are in the reciprocal axes of the conventional cell.", "The remaining notes are on the crystal's structure and ground state.", "The gap of a halide in r²SCAN+rVV10 is typically 25 to 35% too narrow, by our tests.", "With spin–orbit coupling a gap in r²SCAN+rVV10 is usually too narrow, so it needn't be nearer the real one than the gap without."], "caution": "The crystal's structure or ground state is in some doubt; see the notes after the results.", "structure": {"cell": {"a": 5.138, "b": 7.348, "c": 11.202}, "sites": [["Cs", "2a", 0, 0, 0], ["Hf", "2c", 0.5, 0.5, 0], ["Cl", "2d", 0.5, 0, 0.5], ["Cl", "8l", 0, 0.2346, 0.3503]], "relaxed_in": "r²SCAN+rVV10", "starting_structure": "a calculated one from the Alexandria database"}, "values": {"r²SCAN_gap_without_the_coupling_eV": 3.72, "r²SCAN_gap_with_the_coupling_eV": 3.6, "valence_top_at": "near k = (0.52, 0, 0.02)", "conduction_bottom_at": "Γ", "valence_spin_splitting_meV": 0, "valence_spin_splitting_coefficient_α_eV_Å": 0, "conduction_spin_splitting_meV": 0, "conduction_spin_splitting_coefficient_α_eV_Å": 0}, "ground_state": {"method": "r²SCAN+rVV10", "program": "dft", "energy_above_hull_meV_per_atom": 77, "magnetic_order": "none"}, "notes_on_the_results": {"notes": ["Without the coupling, neither edge is a threefold level that lies clear of the other bands, so no split-off energy is given.", "The remaining notes are on the crystal's structure and ground state.", "The crystal's strongest bonds, judged by their lengths, formed layers before its relaxation, and now form a three-dimensional network."]}, "run_times": {"this_property": ["r²SCAN single point, 2 runs (7 atoms): 7 s (45 k-points) and 12 s (192 k-points) on 4 vCPUs (Intel Xeon).", "r²SCAN single point with band energies, 3 runs (7 atoms, 45 k-points): from 8 s (bands at 11 k-points) to 14 s (bands at 54 k-points) on 4 vCPUs (Intel Xeon), summing to 33 s.", "r²SCAN+SOC single point with band energies (7 atoms, 45 k-points, with a search for the band edges over many further k-points): 6 s on 16 vCPUs (Intel Xeon).", "Together these used 5.1 vCPU-minutes."]}}